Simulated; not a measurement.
{"formula": "ZnGaAlTe4", "space_group": "I-4", "property": "band gap under pressure", "method": {"name": "r²SCAN+rVV10, from cells of slightly less and more volume with the shape and atoms relaxed, at 0 K", "program": "dft", "known_error": "In our tests of r²SCAN on nine mostly stiff crystals without moments, the gap's dE/d ln V was on average 1.0 eV from the measured one and its dE/dP 7 meV per GPa, though a soft crystal's error per GPa can be many times that."}, "notes": ["The slopes leave out spin–orbit coupling, which can change them.", "The remaining notes are on the crystal's structure and ground state.", "The gap in r²SCAN+rVV10 is typically 20 to 30% too narrow, by our tests.", "With spin–orbit coupling a gap in r²SCAN+rVV10 is usually too narrow, so it needn't be nearer the real one than the gap without."], "caution": "Some of these results are doubtful; see the notes after them.", "structure": {"cell": {"a": 5.988, "c": 11.8}, "sites": [["Zn", "2a", 0, 0, 0], ["Ga", "2b", 0, 0, 0.5], ["Al", "2c", 0, 0.5, 0.25], ["Te", "8g", 0.2336, 0.2634, 0.6335]], "relaxed_in": "r²SCAN+rVV10", "starting_structure": "a calculated one, made by putting other elements into a structure from the Materials Project or the Crystallography Open Database and relaxing it with the learned potential PET-OMat"}, "values": {"gap_slope_with_pressure_meV_per_GPa": -81.5, "gap_slope_with_log_volume_eV": 3.06, "least_direct_gap_slope_with_log_volume_eV": null, "hydrostatic_bulk_modulus_GPa": 37.6}, "ground_state": {"method": "r²SCAN+rVV10", "program": "dft", "energy_above_hull_meV_per_atom": 1, "band_gap_eV": 1.35, "band_gap_with_spin_orbit_eV": 1.09, "magnetic_order": "none"}, "notes_on_the_results": {"notes": ["With 2% less and more volume (steps of 0.02 in ln V), and the shape and atoms relaxed, the pressure changes by +0.78 and −0.72 GPa, which is a bulk modulus of 37.6 GPa. Each 1% of volume changes a by 0.34% and c by 0.32%.", "The r²SCAN+rVV10 gap changes by −65 meV when squeezed and by +58 meV when stretched, so dE/d ln V is 3.06 eV and dE/dP is −81.5 meV per GPa.", "The least direct gap changes by +23 meV when squeezed and by −34 meV when stretched. Those make no single slope. The squeezed side alone gives a dE/d ln V of −1.15 eV and the stretched side −1.70, and neither counts as a result."]}, "run_times": {"this_property": ["r²SCAN+rVV10 relaxation in a fixed cell, 7 runs (7 atoms, 200 k-points): from 7 s (1 step) to 12 s (4 steps) on 16 vCPUs (AMD EPYC), summing to 64 s.", "r²SCAN+rVV10 single point with band energies, 3 runs (7 atoms, 4×4×4 k-mesh, bands at 44 k-points): 14 to 15 s each on 4 vCPUs (AMD EPYC), summing to 43 s.", "Together these used 20 vCPU-minutes."]}}